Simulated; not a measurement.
{"series": "dissociative adsorption, as the reaction changes (crystal: Ge; face: (001)-2×1; cover of the other sites: Cl; at the two atoms of one dimer (bare Ge and bare Ge))", "what_changes": "the reaction", "about": "These values are gathered from the members' own records, and the series may have further members that aren't given here. A pair of members is compared in the methods that have both. The methods disagree on it if two put it in opposite orders, each by more than any stated margin, and it's otherwise too close to tell if one is within that margin. Signs are counted likewise. A percentage is null where the mean size is within the margin. Agreement between methods doesn't show that they're right.", "quantities": [{"quantity": "the barrier from the lowest earlier minimum on the surface to the saddle, in eV", "methods_and_checks": ["Plane-wave PAW DFT on slabs in the DFT code, with no zero-point terms. A learned potential proposed the structures, r²SCAN+rVV10 converged them, and any other method is a single point on those. This sort of step missed our check against measurements. Against 3 measured activation energies of hydrides' and HCl's sticking on Si(001) and Ge(001), with zero-point terms added and the lowest of our mechanisms for each, r²SCAN+rVV10 was off by 0.33 eV on average (98% of their mean size), and too low in each. On the same structures the error was 0.26 eV (77%) in HSE06-D3(BJ), 0.21 eV (62%) in rev-vdW-DF2, 0.19 eV (57%) in RPBE. An apparent activation energy of sticking is only a rough measure of the saddle's energy from the gas. RPBE has no dispersion term, so can put a state that dispersion binds, as it does a large adsorbed molecule, far too high. The methods' agreement is therefore also counted without it. A value “on a cluster” is a hybrid's on the slab, corrected to the named method on a cluster that is cut from it, and so isn't independent of that hybrid's."], "members": [{"member": "AsH₂C(CH₃)₃(g) → AsHC(CH₃)₃* + H*", "r²SCAN+rVV10": 0.95, "HSE06-D3(BJ)": 1.13, "rev-vdW-DF2": 1.01, "RPBE": 0.97, "ωB97M-V on a cluster": 1.42}, {"member": "AsH₃(g) → AsH₂* + H*", "r²SCAN+rVV10": 0.83, "HSE06-D3(BJ)": 0.93, "rev-vdW-DF2": 0.89, "RPBE": 0.86, "ωB97M-V on a cluster": 1.2}, {"member": "BCl₃(g) → BCl₂* + Cl*", "note": "Its own record lists a doubt.", "r²SCAN+rVV10": 0.12, "HSE06-D3(BJ)": 0.12, "rev-vdW-DF2": 0.19, "RPBE": 0.27, "ωB97M-V on a cluster": 0.25}, {"member": "BH₃(g) → BH₂* + H*", "note": "Its own record lists a doubt.", "r²SCAN+rVV10": 0.06, "HSE06-D3(BJ)": 0.04, "rev-vdW-DF2": 0.15, "RPBE": 0.18, "ωB97M-V on a cluster": -0.02}, {"member": "B₂H₆(g) → BH₃* + BH₃(g)", "note": "Only a part of the step has a saddle."}, {"member": "Ga(CH₃)₃(g) → Ga(CH₃)₂* + CH₃*", "note": "A path with no barrier was found."}, {"member": "GaCl₃(g) → GaCl₂* + Cl*", "note": "Its own record lists a doubt. Its path starts with one bond already parted, for which no saddle was located.", "r²SCAN+rVV10": 0.04, "HSE06-D3(BJ)": 0.03, "rev-vdW-DF2": 0.02, "RPBE": -0.01, "ωB97M-V on a cluster": 0.01}, {"member": "GeCl₄(g) → GeCl₃* + Cl*", "r²SCAN+rVV10": 0.53, "HSE06-D3(BJ)": 0.56, "rev-vdW-DF2": 0.54, "RPBE": 0.62, "ωB97M-V on a cluster": 0.8}, {"member": "GeH₄(g) → GeH₃* + H*", "note": "Its own record lists a doubt.", "r²SCAN+rVV10": 1.0, "HSE06-D3(BJ)": 1.03, "rev-vdW-DF2": 1.07, "RPBE": 1.08, "ωB97M-V on a cluster": 1.17}, {"member": "Ge₂H₆(g) → GeH₃* + GeH₃*", "note": "Its value was withheld."}, {"member": "Ge₂H₆(g) → Ge₂H₅* + H*", "r²SCAN+rVV10": 0.57, "HSE06-D3(BJ)": 0.57, "rev-vdW-DF2": 0.63, "RPBE": 0.65, "ωB97M-V on a cluster": 0.71}, {"member": "H₂O(g) → OH* + H*", "r²SCAN+rVV10": 1.13, "HSE06-D3(BJ)": 1.29, "rev-vdW-DF2": 1.3, "RPBE": 1.29, "ωB97M-V on a cluster": 1.41}, {"member": "NH₃(g) → NH₂* + H*", "r²SCAN+rVV10": 1.67, "HSE06-D3(BJ)": 1.8, "rev-vdW-DF2": 1.81, "RPBE": 1.83, "ωB97M-V on a cluster": 1.93}, {"member": "PH₃(g) → PH₂* + H*", "r²SCAN+rVV10": 1.02, "HSE06-D3(BJ)": 1.14, "rev-vdW-DF2": 1.15, "RPBE": 1.14, "ωB97M-V on a cluster": 1.4}, {"member": "SbH₃(g) → SbH₂* + H*", "r²SCAN+rVV10": 0.72, "HSE06-D3(BJ)": 0.79, "rev-vdW-DF2": 0.76, "RPBE": 0.72, "ωB97M-V on a cluster": 1.1}, {"member": "SiCl₄(g) → SiCl₃* + Cl*", "r²SCAN+rVV10": 0.88, "HSE06-D3(BJ)": 0.88, "rev-vdW-DF2": 0.93, "RPBE": 1.06, "ωB97M-V on a cluster": 1.07}, {"member": "SiHCl₃(g) → SiCl₃* + H*", "r²SCAN+rVV10": 1.0, "HSE06-D3(BJ)": 1.06, "rev-vdW-DF2": 1.12, "RPBE": 1.24, "ωB97M-V on a cluster": 1.34}, {"member": "SiHCl₃(g) → SiHCl₂* + Cl*", "r²SCAN+rVV10": 0.69, "HSE06-D3(BJ)": 0.7, "rev-vdW-DF2": 0.8, "RPBE": 0.87, "ωB97M-V on a cluster": 0.87}, {"member": "SiH₂Cl₂(g) → SiHCl₂* + H*", "r²SCAN+rVV10": 0.79, "HSE06-D3(BJ)": 0.86, "rev-vdW-DF2": 0.94, "RPBE": 0.86, "ωB97M-V on a cluster": 1.11}, {"member": "SiH₂Cl₂(g) → SiH₂Cl* + Cl*", "r²SCAN+rVV10": 0.61, "HSE06-D3(BJ)": 0.64, "rev-vdW-DF2": 0.73, "RPBE": 0.67, "ωB97M-V on a cluster": 0.81}, {"member": "SiH₃CH₃(g) → SiH₂CH₃* + H*", "r²SCAN+rVV10": 0.77, "HSE06-D3(BJ)": 0.82, "rev-vdW-DF2": 0.87, "RPBE": 0.6, "ωB97M-V on a cluster": 0.97}, {"member": "SiH₃CH₃(g) → SiH₃* + CH₃*", "note": "Its own record lists a doubt.", "r²SCAN+rVV10": 1.67, "HSE06-D3(BJ)": 1.68, "rev-vdW-DF2": 1.73, "RPBE": 1.64, "ωB97M-V on a cluster": 1.78}, {"member": "SiH₃Cl(g) → SiH₂Cl* + H*", "r²SCAN+rVV10": 0.66, "HSE06-D3(BJ)": 0.73, "rev-vdW-DF2": 0.84, "RPBE": 0.75, "ωB97M-V on a cluster": 0.96}, {"member": "SiH₃Cl(g) → SiH₃* + Cl*", "r²SCAN+rVV10": 0.59, "HSE06-D3(BJ)": 0.6, "rev-vdW-DF2": 0.72, "RPBE": 0.74, "ωB97M-V on a cluster": 0.76}, {"member": "SiH₄(g) → SiH₃* + H*", "note": "Its own record lists a doubt.", "r²SCAN+rVV10": 0.74, "HSE06-D3(BJ)": 0.8, "rev-vdW-DF2": 0.85, "RPBE": 0.53, "ωB97M-V on a cluster": 0.95}, {"member": "Si₂H₆(g) → SiH₃* + SiH₃*", "note": "Its own record lists a doubt. Its saddle is very loose, or another motion's.", "r²SCAN+rVV10": 0.56, "HSE06-D3(BJ)": 0.51, "rev-vdW-DF2": 0.5, "RPBE": 0.51, "ωB97M-V on a cluster": 0.53}, {"member": "Si₂H₆(g) → Si₂H₅* + H*", "r²SCAN+rVV10": 0.78, "HSE06-D3(BJ)": 0.81, "rev-vdW-DF2": 0.87, "RPBE": 0.6, "ωB97M-V on a cluster": 0.97}, {"member": "Si₃H₈(g) → SiH(SiH₃)₂* + H*", "r²SCAN+rVV10": 0.73, "HSE06-D3(BJ)": 0.73, "rev-vdW-DF2": 0.79, "RPBE": 0.58, "ωB97M-V on a cluster": 0.93}, {"member": "Si₃H₈(g) → Si₂H₅* + SiH₃*", "note": "Its own record lists a doubt.", "r²SCAN+rVV10": 0.46, "HSE06-D3(BJ)": 0.39, "rev-vdW-DF2": 0.5, "RPBE": 0.81, "ωB97M-V on a cluster": 0.44}, {"member": "SnCl₄(g) → SnCl₃* + Cl*", "r²SCAN+rVV10": 0.14, "HSE06-D3(BJ)": 0.15, "rev-vdW-DF2": 0.19, "RPBE": 0.3, "ωB97M-V on a cluster": 0.32}, {"member": "SnH₄(g) → SnH₃* + H*", "r²SCAN+rVV10": 0.21, "HSE06-D3(BJ)": 0.24, "rev-vdW-DF2": 0.3, "RPBE": 0.3, "ωB97M-V on a cluster": 0.34}], "agreement": {"margin": 0.03, "all methods but RPBE and ωB97M-V on a cluster": {"on_each_member's_sign": {"agree": 27, "disagree": 0, "too_close_to_tell": 1}, "on_each_pair's_order": {"agree": 338, "disagree": 7, "too_close_to_tell": 33}}, "all methods": {"on_each_member's_sign": {"agree": 26, "disagree": 0, "too_close_to_tell": 2}, "on_each_pair's_order": {"agree": 290, "disagree": 50, "too_close_to_tell": 38}}, "HSE06-D3(BJ) against r²SCAN+rVV10": {"on_each_member's_sign": {"agree": 27, "disagree": 0, "too_close_to_tell": 1}, "on_each_pair's_order": {"agree": 347, "disagree": 3, "too_close_to_tell": 28}, "mean_difference": 0.0396, "mean_absolute_difference_as_percent_of_the_mean_size": 7.1, "mean_absolute_difference_in_changes_between_members_as_percent_of_their_mean_size": 14.7}, "rev-vdW-DF2 against r²SCAN+rVV10": {"on_each_member's_sign": {"agree": 27, "disagree": 0, "too_close_to_tell": 1}, "on_each_pair's_order": {"agree": 345, "disagree": 3, "too_close_to_tell": 30}, "mean_difference": 0.0814, "mean_absolute_difference_as_percent_of_the_mean_size": 12.2, "mean_absolute_difference_in_changes_between_members_as_percent_of_their_mean_size": 13.7}, "RPBE against r²SCAN+rVV10": {"on_each_member's_sign": {"agree": 27, "disagree": 0, "too_close_to_tell": 1}, "on_each_pair's_order": {"agree": 306, "disagree": 36, "too_close_to_tell": 36}, "mean_difference": 0.0621, "mean_absolute_difference_as_percent_of_the_mean_size": 17.2, "mean_absolute_difference_in_changes_between_members_as_percent_of_their_mean_size": 33.4}, "ωB97M-V on a cluster against r²SCAN+rVV10": {"on_each_member's_sign": {"agree": 26, "disagree": 0, "too_close_to_tell": 2}, "on_each_pair's_order": {"agree": 337, "disagree": 8, "too_close_to_tell": 33}, "mean_difference": 0.2, "mean_absolute_difference_as_percent_of_the_mean_size": 29.8, "mean_absolute_difference_in_changes_between_members_as_percent_of_their_mean_size": 34.1}}}, {"quantity": "the largest rise on the whole way from the reactants to the products, any desorption included, in eV", "methods_and_checks": ["Plane-wave PAW DFT on slabs in the DFT code, with no zero-point terms. A learned potential proposed the structures, r²SCAN+rVV10 converged them, and any other method is a single point on those. This sort of step missed our check against measurements. Against 3 measured activation energies of hydrides' and HCl's sticking on Si(001) and Ge(001), with zero-point terms added and the lowest of our mechanisms for each, r²SCAN+rVV10 was off by 0.33 eV on average (98% of their mean size), and too low in each. On the same structures the error was 0.26 eV (77%) in HSE06-D3(BJ), 0.21 eV (62%) in rev-vdW-DF2, 0.19 eV (57%) in RPBE. An apparent activation energy of sticking is only a rough measure of the saddle's energy from the gas. RPBE has no dispersion term, so can put a state that dispersion binds, as it does a large adsorbed molecule, far too high. The methods' agreement is therefore also counted without it. A value “on a cluster” is a hybrid's on the slab, corrected to the named method on a cluster that is cut from it, and so isn't independent of that hybrid's."], "members": [{"member": "AsH₂C(CH₃)₃(g) → AsHC(CH₃)₃* + H*", "r²SCAN+rVV10": 0.95, "HSE06-D3(BJ)": 1.13, "rev-vdW-DF2": 1.01, "RPBE": 0.97, "ωB97M-V on a cluster": 1.42}, {"member": "AsH₃(g) → AsH₂* + H*", "r²SCAN+rVV10": 0.83, "HSE06-D3(BJ)": 0.93, "rev-vdW-DF2": 0.89, "RPBE": 0.86, "ωB97M-V on a cluster": 1.2}, {"member": "BCl₃(g) → BCl₂* + Cl*", "note": "Its own record lists a doubt.", "r²SCAN+rVV10": 0.12, "HSE06-D3(BJ)": 0.12, "rev-vdW-DF2": 0.19, "RPBE": 0.52, "ωB97M-V on a cluster": 0.25}, {"member": "BH₃(g) → BH₂* + H*", "note": "Its own record lists a doubt.", "r²SCAN+rVV10": 0.06, "HSE06-D3(BJ)": 0.04, "rev-vdW-DF2": 0.15, "RPBE": 0.18, "ωB97M-V on a cluster": -0.02}, {"member": "B₂H₆(g) → BH₃* + BH₃(g)", "r²SCAN+rVV10": 1.21, "HSE06-D3(BJ)": 1.31, "rev-vdW-DF2": 1.41, "RPBE": 1.16, "ωB97M-V on a cluster": 1.2}, {"member": "Ga(CH₃)₃(g) → Ga(CH₃)₂* + CH₃*", "note": "No saddle was found.", "r²SCAN+rVV10": 0.0}, {"member": "GaCl₃(g) → GaCl₂* + Cl*", "note": "Its own record lists a doubt. Its path starts with one bond already parted, for which no saddle was located.", "r²SCAN+rVV10": 0.04, "HSE06-D3(BJ)": 0.03, "rev-vdW-DF2": 0.02, "RPBE": -0.01, "ωB97M-V on a cluster": 0.01}, {"member": "GeCl₄(g) → GeCl₃* + Cl*", "r²SCAN+rVV10": 0.53, "HSE06-D3(BJ)": 0.56, "rev-vdW-DF2": 0.54, "RPBE": 0.9, "ωB97M-V on a cluster": 0.8}, {"member": "GeH₄(g) → GeH₃* + H*", "note": "Its own record lists a doubt.", "r²SCAN+rVV10": 1.0, "HSE06-D3(BJ)": 1.03, "rev-vdW-DF2": 1.07, "RPBE": 1.08, "ωB97M-V on a cluster": 1.17}, {"member": "Ge₂H₆(g) → GeH₃* + GeH₃*", "note": "Its value was withheld."}, {"member": "Ge₂H₆(g) → Ge₂H₅* + H*", "r²SCAN+rVV10": 0.57, "HSE06-D3(BJ)": 0.57, "rev-vdW-DF2": 0.63, "RPBE": 0.65, "ωB97M-V on a cluster": 0.71}, {"member": "H₂O(g) → OH* + H*", "r²SCAN+rVV10": 1.13, "HSE06-D3(BJ)": 1.29, "rev-vdW-DF2": 1.3, "RPBE": 1.29, "ωB97M-V on a cluster": 1.41}, {"member": "NH₃(g) → NH₂* + H*", "r²SCAN+rVV10": 1.67, "HSE06-D3(BJ)": 1.8, "rev-vdW-DF2": 1.81, "RPBE": 1.83, "ωB97M-V on a cluster": 1.93}, {"member": "PH₃(g) → PH₂* + H*", "r²SCAN+rVV10": 1.02, "HSE06-D3(BJ)": 1.14, "rev-vdW-DF2": 1.15, "RPBE": 1.14, "ωB97M-V on a cluster": 1.4}, {"member": "SbH₃(g) → SbH₂* + H*", "r²SCAN+rVV10": 0.72, "HSE06-D3(BJ)": 0.79, "rev-vdW-DF2": 0.76, "RPBE": 0.72, "ωB97M-V on a cluster": 1.1}, {"member": "SiCl₄(g) → SiCl₃* + Cl*", "r²SCAN+rVV10": 0.88, "HSE06-D3(BJ)": 0.88, "rev-vdW-DF2": 0.93, "RPBE": 1.34, "ωB97M-V on a cluster": 1.07}, {"member": "SiHCl₃(g) → SiCl₃* + H*", "r²SCAN+rVV10": 1.0, "HSE06-D3(BJ)": 1.06, "rev-vdW-DF2": 1.12, "RPBE": 1.36, "ωB97M-V on a cluster": 1.34}, {"member": "SiHCl₃(g) → SiHCl₂* + Cl*", "r²SCAN+rVV10": 0.69, "HSE06-D3(BJ)": 0.7, "rev-vdW-DF2": 0.8, "RPBE": 1.01, "ωB97M-V on a cluster": 0.87}, {"member": "SiH₂Cl₂(g) → SiHCl₂* + H*", "r²SCAN+rVV10": 0.79, "HSE06-D3(BJ)": 0.86, "rev-vdW-DF2": 0.94, "RPBE": 0.91, "ωB97M-V on a cluster": 1.11}, {"member": "SiH₂Cl₂(g) → SiH₂Cl* + Cl*", "r²SCAN+rVV10": 0.61, "HSE06-D3(BJ)": 0.64, "rev-vdW-DF2": 0.73, "RPBE": 0.72, "ωB97M-V on a cluster": 0.81}, {"member": "SiH₃CH₃(g) → SiH₂CH₃* + H*", "r²SCAN+rVV10": 0.77, "HSE06-D3(BJ)": 0.82, "rev-vdW-DF2": 0.87, "RPBE": 0.6, "ωB97M-V on a cluster": 0.97}, {"member": "SiH₃CH₃(g) → SiH₃* + CH₃*", "note": "Its own record lists a doubt.", "r²SCAN+rVV10": 1.67, "HSE06-D3(BJ)": 1.68, "rev-vdW-DF2": 1.73, "RPBE": 1.64, "ωB97M-V on a cluster": 1.78}, {"member": "SiH₃Cl(g) → SiH₂Cl* + H*", "r²SCAN+rVV10": 0.66, "HSE06-D3(BJ)": 0.73, "rev-vdW-DF2": 0.84, "RPBE": 0.75, "ωB97M-V on a cluster": 0.96}, {"member": "SiH₃Cl(g) → SiH₃* + Cl*", "r²SCAN+rVV10": 0.59, "HSE06-D3(BJ)": 0.6, "rev-vdW-DF2": 0.72, "RPBE": 0.74, "ωB97M-V on a cluster": 0.76}, {"member": "SiH₄(g) → SiH₃* + H*", "note": "Its own record lists a doubt.", "r²SCAN+rVV10": 0.74, "HSE06-D3(BJ)": 0.8, "rev-vdW-DF2": 0.85, "RPBE": 0.68, "ωB97M-V on a cluster": 0.95}, {"member": "Si₂H₆(g) → SiH₃* + SiH₃*", "note": "Its own record lists a doubt. Its saddle is very loose, or another motion's.", "r²SCAN+rVV10": 0.56, "HSE06-D3(BJ)": 0.51, "rev-vdW-DF2": 0.5, "RPBE": 0.6, "ωB97M-V on a cluster": 0.53}, {"member": "Si₂H₆(g) → Si₂H₅* + H*", "r²SCAN+rVV10": 0.78, "HSE06-D3(BJ)": 0.81, "rev-vdW-DF2": 0.87, "RPBE": 0.7, "ωB97M-V on a cluster": 0.97}, {"member": "Si₃H₈(g) → SiH(SiH₃)₂* + H*", "r²SCAN+rVV10": 0.73, "HSE06-D3(BJ)": 0.73, "rev-vdW-DF2": 0.79, "RPBE": 0.69, "ωB97M-V on a cluster": 0.93}, {"member": "Si₃H₈(g) → Si₂H₅* + SiH₃*", "note": "Its own record lists a doubt.", "r²SCAN+rVV10": 0.46, "HSE06-D3(BJ)": 0.39, "rev-vdW-DF2": 0.5, "RPBE": 0.9, "ωB97M-V on a cluster": 0.44}, {"member": "SnCl₄(g) → SnCl₃* + Cl*", "r²SCAN+rVV10": 0.14, "HSE06-D3(BJ)": 0.15, "rev-vdW-DF2": 0.19, "RPBE": 0.55, "ωB97M-V on a cluster": 0.32}, {"member": "SnH₄(g) → SnH₃* + H*", "r²SCAN+rVV10": 0.21, "HSE06-D3(BJ)": 0.24, "rev-vdW-DF2": 0.3, "RPBE": 0.3, "ωB97M-V on a cluster": 0.34}], "agreement": {"margin": 0.03, "all methods but RPBE and ωB97M-V on a cluster": {"on_each_member's_sign": {"agree": 28, "disagree": 0, "too_close_to_tell": 1}, "on_each_pair's_order": {"agree": 365, "disagree": 7, "too_close_to_tell": 34}}, "all methods": {"on_each_member's_sign": {"agree": 27, "disagree": 0, "too_close_to_tell": 2}, "on_each_pair's_order": {"agree": 302, "disagree": 64, "too_close_to_tell": 40}}, "HSE06-D3(BJ) against r²SCAN+rVV10": {"on_each_member's_sign": {"agree": 28, "disagree": 0, "too_close_to_tell": 1}, "on_each_pair's_order": {"agree": 374, "disagree": 3, "too_close_to_tell": 29}, "mean_difference": 0.0417, "mean_absolute_difference_as_percent_of_the_mean_size": 7.1, "mean_absolute_difference_in_changes_between_members_as_percent_of_their_mean_size": 14.6}, "rev-vdW-DF2 against r²SCAN+rVV10": {"on_each_member's_sign": {"agree": 28, "disagree": 0, "too_close_to_tell": 1}, "on_each_pair's_order": {"agree": 373, "disagree": 3, "too_close_to_tell": 30}, "mean_difference": 0.0855, "mean_absolute_difference_as_percent_of_the_mean_size": 12.5, "mean_absolute_difference_in_changes_between_members_as_percent_of_their_mean_size": 14.4}, "RPBE against r²SCAN+rVV10": {"on_each_member's_sign": {"agree": 28, "disagree": 0, "too_close_to_tell": 1}, "on_each_pair's_order": {"agree": 317, "disagree": 52, "too_close_to_tell": 37}, "mean_difference": 0.126, "mean_absolute_difference_as_percent_of_the_mean_size": 21.8, "mean_absolute_difference_in_changes_between_members_as_percent_of_their_mean_size": 43.6}, "ωB97M-V on a cluster against r²SCAN+rVV10": {"on_each_member's_sign": {"agree": 27, "disagree": 0, "too_close_to_tell": 2}, "on_each_pair's_order": {"agree": 359, "disagree": 12, "too_close_to_tell": 35}, "mean_difference": 0.193, "mean_absolute_difference_as_percent_of_the_mean_size": 28.1, "mean_absolute_difference_in_changes_between_members_as_percent_of_their_mean_size": 34.5}}}, {"quantity": "the saddle's energy from the gas, in eV", "methods_and_checks": ["Plane-wave PAW DFT on slabs in the DFT code, with no zero-point terms. A learned potential proposed the structures, r²SCAN+rVV10 converged them, and any other method is a single point on those. This sort of step missed our check against measurements. Against 3 measured activation energies of hydrides' and HCl's sticking on Si(001) and Ge(001), with zero-point terms added and the lowest of our mechanisms for each, r²SCAN+rVV10 was off by 0.33 eV on average (98% of their mean size), and too low in each. On the same structures the error was 0.26 eV (77%) in HSE06-D3(BJ), 0.21 eV (62%) in rev-vdW-DF2, 0.19 eV (57%) in RPBE. An apparent activation energy of sticking is only a rough measure of the saddle's energy from the gas. RPBE has no dispersion term, so can put a state that dispersion binds, as it does a large adsorbed molecule, far too high. The methods' agreement is therefore also counted without it. A value “on a cluster” is a hybrid's on the slab, corrected to the named method on a cluster that is cut from it, and so isn't independent of that hybrid's."], "members": [{"member": "AsH₂C(CH₃)₃(g) → AsHC(CH₃)₃* + H*", "r²SCAN+rVV10": -0.96, "HSE06-D3(BJ)": -0.99, "rev-vdW-DF2": -0.66, "RPBE": 0.22, "ωB97M-V on a cluster": -0.56}, {"member": "AsH₃(g) → AsH₂* + H*", "r²SCAN+rVV10": -0.44, "HSE06-D3(BJ)": -0.5, "rev-vdW-DF2": -0.18, "RPBE": 0.31, "ωB97M-V on a cluster": -0.15}, {"member": "BCl₃(g) → BCl₂* + Cl*", "note": "Its own record lists a doubt.", "r²SCAN+rVV10": -0.43, "HSE06-D3(BJ)": -0.52, "rev-vdW-DF2": -0.3, "RPBE": 0.52, "ωB97M-V on a cluster": -0.39}, {"member": "BH₃(g) → BH₂* + H*", "note": "Its own record lists a doubt.", "r²SCAN+rVV10": -1.43, "HSE06-D3(BJ)": -1.41, "rev-vdW-DF2": -0.98, "RPBE": -0.6, "ωB97M-V on a cluster": -1.31}, {"member": "B₂H₆(g) → BH₃* + BH₃(g)", "note": "Only a part of the step has a saddle."}, {"member": "Ga(CH₃)₃(g) → Ga(CH₃)₂* + CH₃*", "note": "A path with no barrier was found."}, {"member": "GaCl₃(g) → GaCl₂* + Cl*", "note": "Its own record lists a doubt. Its path starts with one bond already parted, for which no saddle was located.", "r²SCAN+rVV10": -1.65, "HSE06-D3(BJ)": -1.77, "rev-vdW-DF2": -1.28, "RPBE": -0.4, "ωB97M-V on a cluster": -1.71}, {"member": "GeCl₄(g) → GeCl₃* + Cl*", "r²SCAN+rVV10": -0.14, "HSE06-D3(BJ)": -0.26, "rev-vdW-DF2": -0.08, "RPBE": 0.9, "ωB97M-V on a cluster": 0.0}, {"member": "GeH₄(g) → GeH₃* + H*", "note": "Its own record lists a doubt.", "r²SCAN+rVV10": 0.35, "HSE06-D3(BJ)": 0.3, "rev-vdW-DF2": 0.48, "RPBE": 0.95, "ωB97M-V on a cluster": 0.51}, {"member": "Ge₂H₆(g) → GeH₃* + GeH₃*", "note": "Its value was withheld."}, {"member": "Ge₂H₆(g) → Ge₂H₅* + H*", "r²SCAN+rVV10": -0.28, "HSE06-D3(BJ)": -0.43, "rev-vdW-DF2": -0.15, "RPBE": 0.53, "ωB97M-V on a cluster": -0.2}, {"member": "H₂O(g) → OH* + H*", "r²SCAN+rVV10": -0.04, "HSE06-D3(BJ)": 0.19, "rev-vdW-DF2": 0.23, "RPBE": 0.61, "ωB97M-V on a cluster": 0.22}, {"member": "NH₃(g) → NH₂* + H*", "r²SCAN+rVV10": -0.18, "HSE06-D3(BJ)": -0.04, "rev-vdW-DF2": 0.12, "RPBE": 0.56, "ωB97M-V on a cluster": 0.04}, {"member": "PH₃(g) → PH₂* + H*", "r²SCAN+rVV10": -0.48, "HSE06-D3(BJ)": -0.48, "rev-vdW-DF2": -0.17, "RPBE": 0.35, "ωB97M-V on a cluster": -0.12}, {"member": "SbH₃(g) → SbH₂* + H*", "r²SCAN+rVV10": -0.57, "HSE06-D3(BJ)": -0.7, "rev-vdW-DF2": -0.32, "RPBE": 0.22, "ωB97M-V on a cluster": -0.31}, {"member": "SiCl₄(g) → SiCl₃* + Cl*", "r²SCAN+rVV10": 0.26, "HSE06-D3(BJ)": 0.12, "rev-vdW-DF2": 0.35, "RPBE": 1.34, "ωB97M-V on a cluster": 0.32}, {"member": "SiHCl₃(g) → SiCl₃* + H*", "r²SCAN+rVV10": 0.32, "HSE06-D3(BJ)": 0.25, "rev-vdW-DF2": 0.49, "RPBE": 1.36, "ωB97M-V on a cluster": 0.53}, {"member": "SiHCl₃(g) → SiHCl₂* + Cl*", "r²SCAN+rVV10": 0.01, "HSE06-D3(BJ)": -0.12, "rev-vdW-DF2": 0.18, "RPBE": 1.01, "ωB97M-V on a cluster": 0.05}, {"member": "SiH₂Cl₂(g) → SiHCl₂* + H*", "r²SCAN+rVV10": 0.07, "HSE06-D3(BJ)": 0.01, "rev-vdW-DF2": 0.27, "RPBE": 0.91, "ωB97M-V on a cluster": 0.26}, {"member": "SiH₂Cl₂(g) → SiH₂Cl* + Cl*", "r²SCAN+rVV10": -0.11, "HSE06-D3(BJ)": -0.2, "rev-vdW-DF2": 0.06, "RPBE": 0.72, "ωB97M-V on a cluster": -0.04}, {"member": "SiH₃CH₃(g) → SiH₂CH₃* + H*", "r²SCAN+rVV10": -0.18, "HSE06-D3(BJ)": -0.23, "rev-vdW-DF2": 0.05, "RPBE": 0.63, "ωB97M-V on a cluster": -0.03}, {"member": "SiH₃CH₃(g) → SiH₃* + CH₃*", "note": "Its own record lists a doubt.", "r²SCAN+rVV10": 0.72, "HSE06-D3(BJ)": 0.64, "rev-vdW-DF2": 0.9, "RPBE": 1.65, "ωB97M-V on a cluster": 0.78}, {"member": "SiH₃Cl(g) → SiH₂Cl* + H*", "r²SCAN+rVV10": -0.06, "HSE06-D3(BJ)": -0.1, "rev-vdW-DF2": 0.18, "RPBE": 0.7, "ωB97M-V on a cluster": 0.12}, {"member": "SiH₃Cl(g) → SiH₃* + Cl*", "r²SCAN+rVV10": -0.14, "HSE06-D3(BJ)": -0.24, "rev-vdW-DF2": 0.05, "RPBE": 0.68, "ωB97M-V on a cluster": -0.08}, {"member": "SiH₄(g) → SiH₃* + H*", "note": "Its own record lists a doubt.", "r²SCAN+rVV10": 0.01, "HSE06-D3(BJ)": -0.02, "rev-vdW-DF2": 0.23, "RPBE": 0.68, "ωB97M-V on a cluster": 0.19}, {"member": "Si₂H₆(g) → SiH₃* + SiH₃*", "note": "Its own record lists a doubt. Its saddle is very loose, or another motion's.", "r²SCAN+rVV10": -0.39, "HSE06-D3(BJ)": -0.58, "rev-vdW-DF2": -0.36, "RPBE": 0.6, "ωB97M-V on a cluster": -0.5}, {"member": "Si₂H₆(g) → Si₂H₅* + H*", "r²SCAN+rVV10": -0.17, "HSE06-D3(BJ)": -0.29, "rev-vdW-DF2": 0.01, "RPBE": 0.7, "ωB97M-V on a cluster": -0.06}, {"member": "Si₃H₈(g) → SiH(SiH₃)₂* + H*", "r²SCAN+rVV10": -0.32, "HSE06-D3(BJ)": -0.49, "rev-vdW-DF2": -0.18, "RPBE": 0.69, "ωB97M-V on a cluster": -0.23}, {"member": "Si₃H₈(g) → Si₂H₅* + SiH₃*", "note": "Its own record lists a doubt.", "r²SCAN+rVV10": -0.6, "HSE06-D3(BJ)": -0.83, "rev-vdW-DF2": -0.47, "RPBE": 0.9, "ωB97M-V on a cluster": -0.72}, {"member": "SnCl₄(g) → SnCl₃* + Cl*", "r²SCAN+rVV10": -0.58, "HSE06-D3(BJ)": -0.72, "rev-vdW-DF2": -0.45, "RPBE": 0.55, "ωB97M-V on a cluster": -0.51}, {"member": "SnH₄(g) → SnH₃* + H*", "r²SCAN+rVV10": -0.71, "HSE06-D3(BJ)": -0.78, "rev-vdW-DF2": -0.49, "RPBE": 0.01, "ωB97M-V on a cluster": -0.61}], "agreement": {"margin": 0.03, "all methods but RPBE and ωB97M-V on a cluster": {"on_each_member's_sign": {"agree": 18, "disagree": 7, "too_close_to_tell": 3}, "on_each_pair's_order": {"agree": 334, "disagree": 16, "too_close_to_tell": 28}}, "all methods": {"on_each_member's_sign": {"agree": 6, "disagree": 19, "too_close_to_tell": 3}, "on_each_pair's_order": {"agree": 274, "disagree": 72, "too_close_to_tell": 32}}, "HSE06-D3(BJ) against r²SCAN+rVV10": {"on_each_member's_sign": {"agree": 24, "disagree": 1, "too_close_to_tell": 3}, "on_each_pair's_order": {"agree": 339, "disagree": 14, "too_close_to_tell": 25}, "mean_difference": -0.0739, "mean_absolute_difference_as_percent_of_the_mean_size": 24.6, "mean_absolute_difference_in_changes_between_members_as_percent_of_their_mean_size": 17.8}, "rev-vdW-DF2 against r²SCAN+rVV10": {"on_each_member's_sign": {"agree": 19, "disagree": 6, "too_close_to_tell": 3}, "on_each_pair's_order": {"agree": 341, "disagree": 10, "too_close_to_tell": 27}, "mean_difference": 0.202, "mean_absolute_difference_as_percent_of_the_mean_size": 48.7, "mean_absolute_difference_in_changes_between_members_as_percent_of_their_mean_size": 19.0}, "RPBE against r²SCAN+rVV10": {"on_each_member's_sign": {"agree": 7, "disagree": 18, "too_close_to_tell": 3}, "on_each_pair's_order": {"agree": 303, "disagree": 35, "too_close_to_tell": 40}, "mean_difference": 0.908, "mean_absolute_difference_as_percent_of_the_mean_size": 219.1, "mean_absolute_difference_in_changes_between_members_as_percent_of_their_mean_size": 40.6}, "ωB97M-V on a cluster against r²SCAN+rVV10": {"on_each_member's_sign": {"agree": 21, "disagree": 3, "too_close_to_tell": 4}, "on_each_pair's_order": {"agree": 336, "disagree": 19, "too_close_to_tell": 23}, "mean_difference": 0.129, "mean_absolute_difference_as_percent_of_the_mean_size": 36.1, "mean_absolute_difference_in_changes_between_members_as_percent_of_their_mean_size": 25.5}}}, {"quantity": "the adsorption energy, in eV", "methods_and_checks": ["Plane-wave PAW DFT on slabs in the DFT code, with no zero-point terms. A learned potential proposed the structures, r²SCAN+rVV10 converged them, and any other method is a single point on those. This sort of step missed our check against measurements. Against 3 measured activation energies of hydrides' and HCl's sticking on Si(001) and Ge(001), with zero-point terms added and the lowest of our mechanisms for each, r²SCAN+rVV10 was off by 0.33 eV on average (98% of their mean size), and too low in each. On the same structures the error was 0.26 eV (77%) in HSE06-D3(BJ), 0.21 eV (62%) in rev-vdW-DF2, 0.19 eV (57%) in RPBE. An apparent activation energy of sticking is only a rough measure of the saddle's energy from the gas. RPBE has no dispersion term, so can put a state that dispersion binds, as it does a large adsorbed molecule, far too high. The methods' agreement is therefore also counted without it. A value “on a cluster” is a hybrid's on the slab, corrected to the named method on a cluster that is cut from it, and so isn't independent of that hybrid's."], "members": [{"member": "AsH₂C(CH₃)₃(g) → AsHC(CH₃)₃* + H*", "r²SCAN+rVV10": -1.91, "HSE06-D3(BJ)": -2.12, "rev-vdW-DF2": -1.67, "RPBE": -0.76, "ωB97M-V on a cluster": -1.99}, {"member": "AsH₃(g) → AsH₂* + H*", "r²SCAN+rVV10": -1.27, "HSE06-D3(BJ)": -1.43, "rev-vdW-DF2": -1.08, "RPBE": -0.55, "ωB97M-V on a cluster": -1.35}, {"member": "BCl₃(g) → BCl₂* + Cl*", "note": "Its own record lists a doubt.", "r²SCAN+rVV10": -0.56, "HSE06-D3(BJ)": -0.64, "rev-vdW-DF2": -0.49, "RPBE": 0.26, "ωB97M-V on a cluster": -0.65}, {"member": "BH₃(g) → BH₂* + H*", "note": "Its own record lists a doubt.", "r²SCAN+rVV10": -1.5, "HSE06-D3(BJ)": -1.45, "rev-vdW-DF2": -1.13, "RPBE": -0.79, "ωB97M-V on a cluster": -1.28}, {"member": "B₂H₆(g) → BH₃* + BH₃(g)", "r²SCAN+rVV10": -0.55, "HSE06-D3(BJ)": -0.59, "rev-vdW-DF2": -0.5, "RPBE": -0.01, "ωB97M-V on a cluster": -0.57}, {"member": "GeCl₄(g) → GeCl₃* + Cl*", "r²SCAN+rVV10": -0.67, "HSE06-D3(BJ)": -0.81, "rev-vdW-DF2": -0.61, "RPBE": 0.28, "ωB97M-V on a cluster": -0.79}, {"member": "GeH₄(g) → GeH₃* + H*", "note": "Its own record lists a doubt.", "r²SCAN+rVV10": -0.65, "HSE06-D3(BJ)": -0.73, "rev-vdW-DF2": -0.59, "RPBE": -0.13, "ωB97M-V on a cluster": -0.67}, {"member": "Ge₂H₆(g) → GeH₃* + GeH₃*", "note": "Its own record lists a doubt.", "r²SCAN+rVV10": -0.85, "HSE06-D3(BJ)": -1.0, "rev-vdW-DF2": -0.77, "RPBE": -0.1, "ωB97M-V on a cluster": -0.91}, {"member": "Ge₂H₆(g) → Ge₂H₅* + H*", "r²SCAN+rVV10": -0.86, "HSE06-D3(BJ)": -1.0, "rev-vdW-DF2": -0.79, "RPBE": -0.12, "ωB97M-V on a cluster": -0.91}, {"member": "H₂O(g) → OH* + H*", "r²SCAN+rVV10": -1.17, "HSE06-D3(BJ)": -1.1, "rev-vdW-DF2": -1.08, "RPBE": -0.68, "ωB97M-V on a cluster": -1.19}, {"member": "NH₃(g) → NH₂* + H*", "r²SCAN+rVV10": -1.85, "HSE06-D3(BJ)": -1.84, "rev-vdW-DF2": -1.7, "RPBE": -1.27, "ωB97M-V on a cluster": -1.89}, {"member": "PH₃(g) → PH₂* + H*", "r²SCAN+rVV10": -1.5, "HSE06-D3(BJ)": -1.61, "rev-vdW-DF2": -1.32, "RPBE": -0.79, "ωB97M-V on a cluster": -1.52}, {"member": "SbH₃(g) → SbH₂* + H*", "r²SCAN+rVV10": -1.29, "HSE06-D3(BJ)": -1.49, "rev-vdW-DF2": -1.08, "RPBE": -0.5, "ωB97M-V on a cluster": -1.41}, {"member": "SiCl₄(g) → SiCl₃* + Cl*", "r²SCAN+rVV10": -0.62, "HSE06-D3(BJ)": -0.77, "rev-vdW-DF2": -0.57, "RPBE": 0.28, "ωB97M-V on a cluster": -0.76}, {"member": "SiHCl₃(g) → SiCl₃* + H*", "r²SCAN+rVV10": -0.68, "HSE06-D3(BJ)": -0.82, "rev-vdW-DF2": -0.63, "RPBE": 0.12, "ωB97M-V on a cluster": -0.81}, {"member": "SiHCl₃(g) → SiHCl₂* + Cl*", "r²SCAN+rVV10": -0.68, "HSE06-D3(BJ)": -0.82, "rev-vdW-DF2": -0.62, "RPBE": 0.14, "ωB97M-V on a cluster": -0.81}, {"member": "SiH₂Cl₂(g) → SiHCl₂* + H*", "r²SCAN+rVV10": -0.72, "HSE06-D3(BJ)": -0.84, "rev-vdW-DF2": -0.67, "RPBE": 0.05, "ωB97M-V on a cluster": -0.85}, {"member": "SiH₂Cl₂(g) → SiH₂Cl* + Cl*", "r²SCAN+rVV10": -0.72, "HSE06-D3(BJ)": -0.84, "rev-vdW-DF2": -0.67, "RPBE": 0.05, "ωB97M-V on a cluster": -0.85}, {"member": "SiH₃CH₃(g) → SiH₂CH₃* + H*", "r²SCAN+rVV10": -0.94, "HSE06-D3(BJ)": -1.04, "rev-vdW-DF2": -0.82, "RPBE": 0.03, "ωB97M-V on a cluster": -1.0}, {"member": "SiH₃CH₃(g) → SiH₃* + CH₃*", "note": "Its own record lists a doubt.", "r²SCAN+rVV10": -0.94, "HSE06-D3(BJ)": -1.04, "rev-vdW-DF2": -0.82, "RPBE": 0.02, "ωB97M-V on a cluster": -0.99}, {"member": "SiH₃Cl(g) → SiH₂Cl* + H*", "r²SCAN+rVV10": -0.72, "HSE06-D3(BJ)": -0.83, "rev-vdW-DF2": -0.67, "RPBE": -0.05, "ωB97M-V on a cluster": -0.84}, {"member": "SiH₃Cl(g) → SiH₃* + Cl*", "r²SCAN+rVV10": -0.72, "HSE06-D3(BJ)": -0.83, "rev-vdW-DF2": -0.67, "RPBE": -0.06, "ωB97M-V on a cluster": -0.84}, {"member": "SiH₄(g) → SiH₃* + H*", "note": "Its own record lists a doubt.", "r²SCAN+rVV10": -0.73, "HSE06-D3(BJ)": -0.82, "rev-vdW-DF2": -0.62, "RPBE": 0.15, "ωB97M-V on a cluster": -0.76}, {"member": "Si₂H₆(g) → SiH₃* + SiH₃*", "note": "Its own record lists a doubt.", "r²SCAN+rVV10": -0.95, "HSE06-D3(BJ)": -1.09, "rev-vdW-DF2": -0.86, "RPBE": 0.09, "ωB97M-V on a cluster": -1.03}, {"member": "Si₂H₆(g) → Si₂H₅* + H*", "r²SCAN+rVV10": -0.95, "HSE06-D3(BJ)": -1.09, "rev-vdW-DF2": -0.86, "RPBE": 0.1, "ωB97M-V on a cluster": -1.03}, {"member": "Si₃H₈(g) → SiH(SiH₃)₂* + H*", "r²SCAN+rVV10": -1.06, "HSE06-D3(BJ)": -1.22, "rev-vdW-DF2": -0.97, "RPBE": 0.1, "ωB97M-V on a cluster": -1.16}, {"member": "Si₃H₈(g) → Si₂H₅* + SiH₃*", "note": "Its own record lists a doubt.", "r²SCAN+rVV10": -1.06, "HSE06-D3(BJ)": -1.22, "rev-vdW-DF2": -0.97, "RPBE": 0.09, "ωB97M-V on a cluster": -1.16}, {"member": "SnCl₄(g) → SnCl₃* + Cl*", "r²SCAN+rVV10": -0.71, "HSE06-D3(BJ)": -0.87, "rev-vdW-DF2": -0.65, "RPBE": 0.25, "ωB97M-V on a cluster": -0.82}, {"member": "SnH₄(g) → SnH₃* + H*", "r²SCAN+rVV10": -0.92, "HSE06-D3(BJ)": -1.02, "rev-vdW-DF2": -0.79, "RPBE": -0.29, "ωB97M-V on a cluster": -0.95}], "agreement": {"margin": 0.03, "all methods but RPBE and ωB97M-V on a cluster": {"on_each_member's_sign": {"agree": 29, "disagree": 0}, "on_each_pair's_order": {"agree": 338, "disagree": 3, "too_close_to_tell": 65}}, "all methods": {"on_each_member's_sign": {"agree": 13, "disagree": 13, "too_close_to_tell": 3}, "on_each_pair's_order": {"agree": 253, "disagree": 91, "too_close_to_tell": 62}}, "HSE06-D3(BJ) against r²SCAN+rVV10": {"on_each_member's_sign": {"agree": 29, "disagree": 0}, "on_each_pair's_order": {"agree": 344, "disagree": 3, "too_close_to_tell": 59}, "mean_difference": -0.111, "mean_absolute_difference_as_percent_of_the_mean_size": 12.5, "mean_absolute_difference_in_changes_between_members_as_percent_of_their_mean_size": 17.3}, "rev-vdW-DF2 against r²SCAN+rVV10": {"on_each_member's_sign": {"agree": 29, "disagree": 0}, "on_each_pair's_order": {"agree": 356, "disagree": 0, "too_close_to_tell": 50}, "mean_difference": 0.106, "mean_absolute_difference_as_percent_of_the_mean_size": 11.1, "mean_absolute_difference_in_changes_between_members_as_percent_of_their_mean_size": 18.4}, "RPBE against r²SCAN+rVV10": {"on_each_member's_sign": {"agree": 13, "disagree": 13, "too_close_to_tell": 3}, "on_each_pair's_order": {"agree": 276, "disagree": 66, "too_close_to_tell": 64}, "mean_difference": 0.816, "mean_absolute_difference_as_percent_of_the_mean_size": 85.3, "mean_absolute_difference_in_changes_between_members_as_percent_of_their_mean_size": 56.1}, "ωB97M-V on a cluster against r²SCAN+rVV10": {"on_each_member's_sign": {"agree": 29, "disagree": 0}, "on_each_pair's_order": {"agree": 352, "disagree": 4, "too_close_to_tell": 50}, "mean_difference": -0.0703, "mean_absolute_difference_as_percent_of_the_mean_size": 8.9, "mean_absolute_difference_in_changes_between_members_as_percent_of_their_mean_size": 16.8}}}, {"quantity": "the reaction energy, in eV", "methods_and_checks": ["Plane-wave PAW DFT on slabs in the DFT code, with no zero-point terms. A learned potential proposed the structures, r²SCAN+rVV10 converged them, and any other method is a single point on those. This sort of step missed our check against measurements. Against 3 measured activation energies of hydrides' and HCl's sticking on Si(001) and Ge(001), with zero-point terms added and the lowest of our mechanisms for each, r²SCAN+rVV10 was off by 0.33 eV on average (98% of their mean size), and too low in each. On the same structures the error was 0.26 eV (77%) in HSE06-D3(BJ), 0.21 eV (62%) in rev-vdW-DF2, 0.19 eV (57%) in RPBE. An apparent activation energy of sticking is only a rough measure of the saddle's energy from the gas. RPBE has no dispersion term, so can put a state that dispersion binds, as it does a large adsorbed molecule, far too high. The methods' agreement is therefore also counted without it. A value “on a cluster” is a hybrid's on the slab, corrected to the named method on a cluster that is cut from it, and so isn't independent of that hybrid's."], "members": [{"member": "AsH₂C(CH₃)₃(g) → AsHC(CH₃)₃* + H*", "r²SCAN+rVV10": -2.19, "HSE06-D3(BJ)": -2.32, "rev-vdW-DF2": -1.77, "RPBE": -0.83}, {"member": "AsH₃(g) → AsH₂* + H*", "r²SCAN+rVV10": -1.96, "HSE06-D3(BJ)": -2.06, "rev-vdW-DF2": -1.54, "RPBE": -1.06, "ωB97M-V on a cluster": -2.04}, {"member": "BCl₃(g) → BCl₂* + Cl*", "note": "Its own record lists a doubt.", "r²SCAN+rVV10": -1.37, "HSE06-D3(BJ)": -1.45, "rev-vdW-DF2": -0.96, "RPBE": -0.13}, {"member": "BH₃(g) → BH₂* + H*", "note": "Its own record lists a doubt.", "r²SCAN+rVV10": -1.71, "HSE06-D3(BJ)": -1.7, "rev-vdW-DF2": -1.34, "RPBE": -0.94, "ωB97M-V on a cluster": -1.55}, {"member": "B₂H₆(g) → BH₃* + BH₃(g)", "r²SCAN+rVV10": 0.66, "HSE06-D3(BJ)": 0.72, "rev-vdW-DF2": 0.91, "RPBE": 1.15, "ωB97M-V on a cluster": 0.63}, {"member": "Ga(CH₃)₃(g) → Ga(CH₃)₂* + CH₃*", "r²SCAN+rVV10": -2.57, "HSE06-D3(BJ)": -2.66, "rev-vdW-DF2": -2.15, "RPBE": -1.26, "ωB97M-V on a cluster": -2.6}, {"member": "GaCl₃(g) → GaCl₂* + Cl*", "note": "Its own record lists a doubt.", "r²SCAN+rVV10": -1.74, "HSE06-D3(BJ)": -1.88, "rev-vdW-DF2": -1.37, "RPBE": -0.54, "ωB97M-V on a cluster": -1.81}, {"member": "GeCl₄(g) → GeCl₃* + Cl*", "r²SCAN+rVV10": -1.86, "HSE06-D3(BJ)": -2.01, "rev-vdW-DF2": -1.48, "RPBE": -0.31, "ωB97M-V on a cluster": -1.93}, {"member": "GeH₄(g) → GeH₃* + H*", "note": "Its own record lists a doubt.", "r²SCAN+rVV10": -1.91, "HSE06-D3(BJ)": -1.99, "rev-vdW-DF2": -1.48, "RPBE": -1.0}, {"member": "Ge₂H₆(g) → GeH₃* + GeH₃*", "note": "Its own record lists a doubt.", "r²SCAN+rVV10": -2.22, "HSE06-D3(BJ)": -2.43, "rev-vdW-DF2": -1.81, "RPBE": -0.95, "ωB97M-V on a cluster": -2.36}, {"member": "Ge₂H₆(g) → Ge₂H₅* + H*", "r²SCAN+rVV10": -2.1, "HSE06-D3(BJ)": -2.24, "rev-vdW-DF2": -1.67, "RPBE": -1.01}, {"member": "H₂O(g) → OH* + H*", "r²SCAN+rVV10": -1.43, "HSE06-D3(BJ)": -1.27, "rev-vdW-DF2": -0.98, "RPBE": -0.69, "ωB97M-V on a cluster": -1.4}, {"member": "NH₃(g) → NH₂* + H*", "r²SCAN+rVV10": -1.29, "HSE06-D3(BJ)": -1.2, "rev-vdW-DF2": -0.85, "RPBE": -0.5, "ωB97M-V on a cluster": -1.3}, {"member": "PH₃(g) → PH₂* + H*", "r²SCAN+rVV10": -1.77, "HSE06-D3(BJ)": -1.83, "rev-vdW-DF2": -1.35, "RPBE": -0.9, "ωB97M-V on a cluster": -1.81}, {"member": "SbH₃(g) → SbH₂* + H*", "r²SCAN+rVV10": -2.19, "HSE06-D3(BJ)": -2.32, "rev-vdW-DF2": -1.76, "RPBE": -1.23, "ωB97M-V on a cluster": -2.28}, {"member": "SiCl₄(g) → SiCl₃* + Cl*", "r²SCAN+rVV10": -1.33, "HSE06-D3(BJ)": -1.52, "rev-vdW-DF2": -0.96, "RPBE": 0.17, "ωB97M-V on a cluster": -1.4}, {"member": "SiHCl₃(g) → SiCl₃* + H*", "r²SCAN+rVV10": -1.61, "HSE06-D3(BJ)": -1.75, "rev-vdW-DF2": -1.16, "RPBE": -0.2, "ωB97M-V on a cluster": -1.69}, {"member": "SiHCl₃(g) → SiHCl₂* + Cl*", "r²SCAN+rVV10": -1.34, "HSE06-D3(BJ)": -1.52, "rev-vdW-DF2": -0.96, "RPBE": -0.04, "ωB97M-V on a cluster": -1.41}, {"member": "SiH₂Cl₂(g) → SiHCl₂* + H*", "r²SCAN+rVV10": -1.67, "HSE06-D3(BJ)": -1.78, "rev-vdW-DF2": -1.22, "RPBE": -0.48, "ωB97M-V on a cluster": -1.72}, {"member": "SiH₂Cl₂(g) → SiH₂Cl* + Cl*", "r²SCAN+rVV10": -1.43, "HSE06-D3(BJ)": -1.58, "rev-vdW-DF2": -1.06, "RPBE": -0.3, "ωB97M-V on a cluster": -1.48}, {"member": "SiH₃CH₃(g) → SiH₂CH₃* + H*", "r²SCAN+rVV10": -1.84, "HSE06-D3(BJ)": -1.92, "rev-vdW-DF2": -1.4, "RPBE": -0.83, "ωB97M-V on a cluster": -1.88}, {"member": "SiH₃CH₃(g) → SiH₃* + CH₃*", "note": "Its own record lists a doubt.", "r²SCAN+rVV10": -1.79, "HSE06-D3(BJ)": -1.92, "rev-vdW-DF2": -1.4, "RPBE": -0.76, "ωB97M-V on a cluster": -1.87}, {"member": "SiH₃Cl(g) → SiH₂Cl* + H*", "r²SCAN+rVV10": -1.79, "HSE06-D3(BJ)": -1.89, "rev-vdW-DF2": -1.35, "RPBE": -0.78, "ωB97M-V on a cluster": -1.84}, {"member": "SiH₃Cl(g) → SiH₃* + Cl*", "r²SCAN+rVV10": -1.57, "HSE06-D3(BJ)": -1.69, "rev-vdW-DF2": -1.2, "RPBE": -0.58, "ωB97M-V on a cluster": -1.61}, {"member": "SiH₄(g) → SiH₃* + H*", "note": "Its own record lists a doubt.", "r²SCAN+rVV10": -1.76, "HSE06-D3(BJ)": -1.84, "rev-vdW-DF2": -1.32, "RPBE": -0.86, "ωB97M-V on a cluster": -1.8}, {"member": "Si₂H₆(g) → SiH₃* + SiH₃*", "note": "Its own record lists a doubt.", "r²SCAN+rVV10": -2.23, "HSE06-D3(BJ)": -2.4, "rev-vdW-DF2": -1.82, "RPBE": -0.98, "ωB97M-V on a cluster": -2.37}, {"member": "Si₂H₆(g) → Si₂H₅* + H*", "r²SCAN+rVV10": -1.94, "HSE06-D3(BJ)": -2.08, "rev-vdW-DF2": -1.52, "RPBE": -0.88}, {"member": "Si₃H₈(g) → SiH(SiH₃)₂* + H*", "r²SCAN+rVV10": -2.0, "HSE06-D3(BJ)": -2.17, "rev-vdW-DF2": -1.56, "RPBE": -0.53}, {"member": "Si₃H₈(g) → Si₂H₅* + SiH₃*", "note": "Its own record lists a doubt.", "r²SCAN+rVV10": -2.32, "HSE06-D3(BJ)": -2.54, "rev-vdW-DF2": -1.91, "RPBE": -0.8}, {"member": "SnCl₄(g) → SnCl₃* + Cl*", "note": "In RPBE another of its products lies lower.", "r²SCAN+rVV10": -1.97, "HSE06-D3(BJ)": -2.17, "rev-vdW-DF2": -1.56, "RPBE": -0.22}, {"member": "SnH₄(g) → SnH₃* + H*", "r²SCAN+rVV10": -2.15, "HSE06-D3(BJ)": -2.25, "rev-vdW-DF2": -1.7, "RPBE": -1.17, "ωB97M-V on a cluster": -2.23}], "agreement": {"margin": 0.03, "all methods but RPBE and ωB97M-V on a cluster": {"on_each_member's_sign": {"agree": 31, "disagree": 0}, "on_each_pair's_order": {"agree": 422, "disagree": 7, "too_close_to_tell": 36}}, "all methods": {"on_each_member's_sign": {"agree": 30, "disagree": 1}, "on_each_pair's_order": {"agree": 329, "disagree": 102, "too_close_to_tell": 34}}, "HSE06-D3(BJ) against r²SCAN+rVV10": {"on_each_member's_sign": {"agree": 31, "disagree": 0}, "on_each_pair's_order": {"agree": 430, "disagree": 6, "too_close_to_tell": 29}, "mean_difference": -0.105, "mean_absolute_difference_as_percent_of_the_mean_size": 7.0, "mean_absolute_difference_in_changes_between_members_as_percent_of_their_mean_size": 17.2}, "rev-vdW-DF2 against r²SCAN+rVV10": {"on_each_member's_sign": {"agree": 31, "disagree": 0}, "on_each_pair's_order": {"agree": 427, "disagree": 1, "too_close_to_tell": 37}, "mean_difference": 0.409, "mean_absolute_difference_as_percent_of_the_mean_size": 22.8, "mean_absolute_difference_in_changes_between_members_as_percent_of_their_mean_size": 7.8}, "RPBE against r²SCAN+rVV10": {"on_each_member's_sign": {"agree": 30, "disagree": 1}, "on_each_pair's_order": {"agree": 344, "disagree": 81, "too_close_to_tell": 40}, "mean_difference": 1.13, "mean_absolute_difference_as_percent_of_the_mean_size": 62.7, "mean_absolute_difference_in_changes_between_members_as_percent_of_their_mean_size": 62.5}, "ωB97M-V on a cluster against r²SCAN+rVV10": {"on_each_member's_sign": {"agree": 23, "disagree": 0}, "on_each_pair's_order": {"agree": 231, "disagree": 3, "too_close_to_tell": 19}, "mean_difference": -0.0504, "mean_absolute_difference_as_percent_of_the_mean_size": 3.9, "mean_absolute_difference_in_changes_between_members_as_percent_of_their_mean_size": 10.1}}}]}